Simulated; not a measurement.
{"formula": "V2O3", "space_group": "Iba2", "property": "Bader charges", "method": {"name": "r²SCAN+U (U = 1 eV on V), with Bader's analysis of the density", "program": "our DFT code", "known_error": "In our tests on over 100 crystals, our DFT code's and VASP's mean charges of an element differed by 0.01 e in the median, and by about 0.3 e at most, in perchlorates, where our DFT code's match a calculation with all the electrons."}, "notes": ["A Bader charge is not an oxidation state: in a salt it's usually smaller, and in an alloy it also counts how the atoms share the space.", "Our own script averages the atoms' charges, and gives any maximum of the density on a bond between two like atoms of a non-metal or metalloid to those atoms.", "The remaining notes are on the crystal's structure and ground state.", "The crystal's structure is within 0.1 Å of space group Ibca.", "In our tests on oxides, the gap in r²SCAN with a U missed measured ones by 0.5 eV on average, and was about as often too wide as too narrow.", "r²SCAN+U can choose the wrong magnetic order, or give one to a crystal that really has none.", "With a U, an order of the d orbitals can distort a crystal far more than it really does."], "caution": "The crystal's structure or ground state is in some doubt; see the notes after the results.", "structure": {"cell": {"a": 9.404, "b": 9.488, "c": 9.328}, "sites": [["V", "4a", 0, 0, 0], ["V", "4b", 0, 0.5, 0.0611], ["V", "8c", 0.0017, 0.2492, 0.2802], ["V", "8c", 0.2168, 0.2499, 0.0297], ["V", "8c", 0.2489, 0.4688, 0.7807], ["O", "8c", 0.0931, 0.3915, 0.9057], ["O", "8c", 0.0944, 0.1076, 0.154], ["O", "8c", 0.1318, 0.3501, 0.6345], ["O", "8c", 0.1328, 0.1482, 0.4271], ["O", "8c", 0.1401, 0.1211, 0.8761], ["O", "8c", 0.1408, 0.3791, 0.1835]], "relaxed_in": "r²SCAN+U (U = 1 eV on V)", "starting_structure": "a calculated one from the Materials Project"}, "values": {"mean_charges_e": {"V": 1.95, "O": -1.3}, "mean_basin_volumes_Å3": {"V": 8.2, "O": 11.9}}, "ground_state": {"method": "r²SCAN+U", "program": "our DFT code", "energy_above_hull_meV_per_atom": 0, "magnetic_order": "antiferromagnetic", "kind_of_order_is_decided_in_this_method": false}, "notes_on_the_results": {"notes": ["The remaining notes are on the crystal's structure and ground state.", "The crystal's relaxation began in space group Ia-3 with 40 atoms in the primitive cell, and didn't keep that symmetry.", "The magnetic order is undecided, since the lowest states are too close to rank with confidence."]}, "run_times": {"this_property": ["Our DFT code, r²SCAN+U single point with Bader charges (40 atoms, 96 k-points, spin-polarised): 2.2 min on 16 vCPUs (AMD EPYC)."]}}